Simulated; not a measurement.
{"material": "amorphous Si₉₁N₉ at 2.351 g/cm³", "nominal_atomic_percent": {"N": 9.0, "Si": 91.0}, "how_its_cells_were_made": "Learned potentials (NEPs) cooled 6 melts of about 100 atoms (starting temperature 2500 to 2900 K) at 4.5 to 320 K/ps, at the stated density. Of several coolings of each, the amorphous one of lowest energy was annealed by the learned potential PET-MAD. The amorphous ones were 5 from NEP89 and 1 from the NEP fitted to PBEsol. VASP, in r²SCAN+rVV10 without spin, then relaxed each glass's atoms at 0 K. Springs hindered gas molecules from forming while it was hot. The density is an input. So fast a quench leaves far more dangling bonds than a real film has, and the composition may really crystallise or unmix.", "cell": "Number 2 of 6. One cell's values scatter about the glass's.", "atoms_in_the_cell": {"N": 8, "Si": 90}, "structure": {"method": "A learned potential's quench, last relaxed in r²SCAN+rVV10 by our DFT code.", "cubic_cell_side_angstrom": 12.308, "positions_angstrom": {"N": [[7.33, 2.88, 3.13], [5.39, 5.77, 5.96], [7.51, 1.2, 0.88], [1.53, 10.28, 0.19], [8.36, 8.42, 8.2], [10.07, 6.83, 9.99], [11.68, 10.51, 2.09], [2.15, 12.3, 10.52]], "Si": [[3.82, 4.7, 11.91], [9.03, 11.64, 6.94], [7.84, 3.98, 4.38], [8.02, 6.22, 0.09], [5.89, 5.26, 4.36], [8.71, 11.56, 4.55], [10.81, 12.1, 11.82], [4.47, 9.0, 8.22], [7.95, 5.0, 8.04], [11.68, 1.83, 10.78], [0.3, 0.25, 5.67], [0.64, 5.56, 4.55], [12.28, 10.34, 8.94], [3.33, 7.72, 1.57], [6.33, 10.9, 9.79], [0.89, 4.56, 2.41], [6.07, 0.53, 1.75], [9.7, 5.4, 4.03], [2.15, 9.2, 4.8], [4.82, 6.47, 9.03], [2.0, 0.39, 2.28], [1.97, 11.51, 4.36], [9.27, 1.5, 7.88], [11.38, 8.92, 5.82], [4.1, 8.11, 3.79], [2.51, 2.72, 8.69], [5.51, 0.57, 8.65], [1.17, 1.18, 7.58], [9.96, 5.21, 9.4], [11.53, 7.41, 0.85], [1.59, 4.79, 8.24], [4.65, 2.41, 9.75], [7.63, 7.3, 7.03], [6.87, 11.11, 3.11], [11.48, 2.06, 8.43], [11.58, 2.0, 4.46], [8.33, 2.21, 10.02], [9.94, 8.15, 8.84], [8.05, 10.68, 11.33], [1.82, 11.72, 8.9], [2.86, 11.16, 11.65], [11.56, 4.48, 7.84], [9.3, 4.26, 0.77], [9.65, 9.31, 4.29], [0.46, 11.34, 1.04], [2.95, 5.41, 1.61], [11.28, 8.89, 2.6], [6.59, 3.88, 9.84], [2.32, 4.97, 6.0], [4.0, 11.76, 5.48], [3.91, 0.39, 0.84], [11.32, 10.98, 6.89], [10.31, 9.91, 10.53], [3.66, 2.37, 11.89], [5.91, 2.4, 7.01], [11.2, 4.26, 5.47], [7.09, 7.96, 1.34], [2.67, 8.34, 6.96], [5.35, 10.03, 4.55], [8.43, 2.29, 1.95], [5.48, 4.81, 7.44], [1.23, 2.41, 3.24], [0.41, 7.89, 4.17], [0.87, 8.24, 8.47], [6.09, 9.03, 6.54], [4.73, 1.64, 5.16], [10.22, 11.42, 1.72], [1.44, 8.5, 0.3], [9.88, 0.88, 3.22], [3.84, 6.65, 5.73], [1.77, 1.72, 10.73], [2.89, 3.06, 4.78], [8.47, 7.36, 4.76], [8.33, 0.62, 11.74], [5.11, 7.99, 12.31], [5.9, 5.81, 11.18], [5.66, 2.34, 3.11], [10.04, 3.51, 11.01], [4.26, 9.49, 10.63], [8.12, 3.12, 6.57], [2.81, 5.77, 10.02], [11.01, 5.34, 1.96], [11.41, 7.18, 7.35], [9.88, 7.59, 11.54], [3.9, 11.35, 7.8], [6.47, 7.33, 3.46], [4.19, 4.18, 3.17], [2.15, 7.93, 10.46], [7.62, 10.01, 7.98], [8.14, 10.09, 1.34]]}}, "density": {"method": "It's an input.", "g_per_cm3": 2.35}, "pressure": {"method": "The static pressure at that density, in r²SCAN+rVV10 by our DFT code.", "known_error": "It was within 1.5 GPa of VASP's in 19 films. It depends on the quench, and isn't a prediction of a deposited film's stress.", "gpa": -0.6}, "thermal_conductivity": {"method": "Calculated by the harmonic theory of Allen and Feldman, in r²SCAN+rVV10 without spin, by our plane-wave PAW DFT code. That relaxed the cell's atoms again at its volume, to 0.003 eV/Å, and found its force constants by perturbation theory, at 500 eV and the k-point (¼, ¼, ¼). They were interpolated to 4×4×4 wavevectors. The long-ranged forces of the Born charges are left out in this cell, where the filled and empty levels at that k-point, which may be a defect's, lie within 0.5 eV, and the levels there are smeared by 0.05 eV. A mode's diffusivity sums its couplings to the others by the heat flux, and we gave that sum's delta function a Gaussian's standard deviation of 1.1 meV, which is four spacings of the lower half of the modes. The modes have Bose–Einstein statistics, and the structure is frozen at every temperature. Anharmonicity, the long free paths of sound waves, any electrons' heat and a film's interfaces are left out.", "known_error": "It failed its check, and can read far too low. For 17 films of silicon nitride, silicon and carbon at room temperature, it gave a median 0.7 of the measured value, and 0.4 to 1.0 for eight in ten. It told them apart no better than one constant does. Hydrogenated silicon came out at a third of the measured value, and a bulk diamond-like carbon at under a tenth. Three carbon films read 0.8 to 1.5 at room temperature, and 0.4 to 0.9 at 100 K.", "cautions": ["Some of these results are doubtful; see the notes after them."], "at_300_k_w_per_m_k": 0.723, "along_x_y_and_z_at_300_k_w_per_m_k": [0.687, 0.764, 0.718], "by_temperature_w_per_m_k": {"100 K": 0.443, "150 K": 0.577, "200 K": 0.652, "250 K": 0.696, "300 K": 0.723, "400 K": 0.752, "500 K": 0.767, "600 K": 0.775}, "notes_on_the_results": {"cautions": ["In this cell, halving or doubling the Gaussian changes the value at 300 K by 10%.", "In this cell, halving or doubling the Gaussian changes the value at 100 K by 16%."]}}, "run_times": ["r²SCAN+rVV10 relaxation, perturbation theory and Allen–Feldman sums in our DFT code (98 atoms): 658 s on 16 vCPUs (AMD EPYC)."]}